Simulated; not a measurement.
{"formula": "Y2Ti2Co15", "space_group": "R-3m", "property": "plasma frequency and Fermi velocity", "method": {"name": "r²SCAN", "program": "The DFT code and BoltzTraP2 26.3.1", "known_error": "In our tests on 28 metals, its plasma frequencies missed the measured ones by 13% in the median and were mostly too high, most of all in the magnets Fe and FeSn, at 1.7 and 2.6 times the measured."}, "notes": ["BoltzTraP2 interpolated the bands from 2128 irreducible k-points. The sums over the Fermi surface are at 300 K, without spin–orbit coupling. The plasma frequency is Drude's, unscreened. All electrons are taken to have one mean free path λ, which isn't calculated. Correlations that make electrons heavier are left out.", "These are the figures of the magnetic order that is given, and can change much with that order.", "The remaining notes are on the crystal's structure and ground state.", "r²SCAN puts the magnetic metals Cr, Fe and Co too low in energy beside many of their compounds, so one that has been made can seem unstable, most of all where that element is among its competing phases.", "r²SCAN can give a metal moments that are too large, or that the real one lacks, and can choose the wrong order."], "structure": {"cell": {"a": 8.354, "c": 12.286}, "sites": [["Y", "6c", 0, 0, 0.3533], ["Ti", "6c", 0, 0, 0.1047], ["Co", "9d", 0.5, 0, 0.5], ["Co", "18f", 0.2899, 0, 0], ["Co", "18h", 0.1686, 0.8314, 0.1822]], "relaxed_in": "r²SCAN", "starting_structure": "a calculated one from the Alexandria database"}, "values": {"plasma_frequency_eV": 2.76, "rms_fermi_velocity_1e5_m_per_s": 2.51, "resistivity_times_mean_free_path_1e-16_ohm_m2": 20.4, "lowest_plasma_frequency_eV": 2.7, "highest_plasma_frequency_eV": 2.79, "resistivity_times_mean_free_path_along_best_axis_1e-16_ohm_m2": 20.1, "resistivity_times_mean_free_path_along_worst_axis_1e-16_ohm_m2": 21.0, "spin_polarisation_of_current_percent": 63}, "ground_state": {"method": "r²SCAN", "program": "dft", "energy_above_hull_meV_per_atom": 27, "magnetic_order": "ferrimagnetic"}, "notes_on_the_results": {"notes": ["The plasma frequency is 2.79 eV in the ab plane and 2.70 along c, with a root mean square of 2.76.", "The resistivity times λ is 20.1 × 10⁻¹⁶ Ω m² in the ab plane and 21.0 along c, with a harmonic mean of 20.4.", "The mean plasma frequency is 2.50 eV for the majority spin and 1.19 eV for the minority spin, which add in squares. In these sums the two spins have 0.19 and 0.42 states per eV and atom, with root-mean-square velocities of 4.09 and 1.30 × 10⁵ m/s. With one relaxation time, the current's spin polarisation is 63%, in favour of the majority spin."]}, "run_times": {"this_property": ["r²SCAN single point with band energies, 24 runs (19 atoms, 400 k-points, spin-polarised): from 42 s (bands at 160 k-points) to 3.1 min (bands at 145 k-points) on 16 vCPUs, summing to 34 min.", "BoltzTraP2, band interpolation and Boltzmann transport, 5 runs (19 atoms): from 7 s (24 bands, 50 irreducible k-points) to 48 s (25 bands, 2,128 irreducible k-points) on 4 vCPUs (AMD EPYC), summing to 82 s.", "Together these used 9.1 vCPU-hours."]}}